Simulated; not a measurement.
{"material": "amorphous Ta₅₅Al₂₅La₁₃Si₇ oxide", "nominal_atomic_percent": {"Al": 8.1, "La": 4.21, "O": 67.59, "Si": 2.27, "Ta": 17.83}, "how_its_cells_were_made": "The learned potential PET-MAD-S 1.6 cooled 6 melts of about 100 atoms (starting temperature 4100 to 4400 K) at 90 to 97 K/ps, with its pressure corrected to DFT's, to 45% of their starting temperature, and then to 300 K in a few ps. VASP, in r²SCAN+rVV10 without spin, then relaxed each glass's atoms and volume at 0 K. Springs kept the hot anions from pairing. So fast a quench leaves more disorder than a real glass has, and the composition may really crystallise or unmix.", "cell": "Number 4 of 6. One cell's values scatter about the glass's.", "atoms_in_the_cell": {"Al": 8, "La": 4, "O": 67, "Si": 2, "Ta": 18}, "structure": {"method": "A learned potential's quench, last relaxed in r²SCAN+rVV10 by our DFT code.", "cubic_cell_side_angstrom": 10.957, "positions_angstrom": {"Al": [[2.12, 2.31, 9.99], [10.88, 4.22, 5.34], [5.43, 2.7, 9.14], [1.07, 10.92, 3.78], [8.23, 2.33, 9.92], [6.63, 10.76, 8.97], [3.15, 10.52, 5.11], [5.07, 2.7, 6.07]], "La": [[9.21, 0.57, 1.56], [3.48, 10.86, 8.41], [0.9, 7.47, 3.72], [5.09, 10.1, 1.21]], "O": [[3.03, 0.11, 1.71], [4.42, 5.36, 4.42], [5.79, 7.66, 2.53], [5.56, 8.13, 10.58], [6.64, 1.96, 5.47], [7.75, 2.25, 0.66], [3.76, 3.97, 6.52], [1.81, 0.44, 10.27], [7.59, 6.1, 10.05], [0.63, 5.6, 1.77], [0.04, 5.8, 8.29], [8.71, 6.65, 7.76], [6.89, 1.6, 8.99], [1.26, 2.15, 8.37], [4.84, 10.68, 4.53], [10.88, 0.21, 5.06], [2.52, 2.45, 0.95], [5.24, 1.62, 1.9], [3.06, 8.98, 0.14], [6.35, 6.42, 6.71], [8.13, 0.12, 6.5], [10.07, 5.85, 5.79], [1.96, 9.47, 4.16], [2.14, 0.46, 6.4], [3.56, 9.28, 6.34], [5.25, 10.77, 10.03], [2.01, 6.55, 10.62], [0.49, 10.88, 2.17], [8.11, 7.64, 1.35], [8.96, 3.83, 9.37], [5.95, 10.07, 7.49], [7.36, 3.13, 3.08], [7.84, 6.96, 4.25], [4.74, 1.15, 6.82], [8.09, 9.88, 9.35], [9.5, 1.14, 10.0], [4.16, 2.71, 4.43], [7.27, 10.1, 2.01], [7.73, 4.36, 5.62], [1.39, 3.15, 5.7], [9.98, 2.71, 6.19], [2.99, 6.8, 2.73], [3.06, 8.2, 8.56], [10.25, 6.48, 10.76], [9.47, 9.16, 3.43], [5.77, 3.68, 7.65], [10.67, 10.0, 10.92], [4.56, 6.19, 0.63], [2.47, 0.98, 3.94], [2.14, 3.49, 3.08], [6.63, 5.26, 1.71], [1.35, 5.39, 4.72], [10.55, 2.56, 1.65], [9.64, 8.54, 6.02], [5.87, 3.61, 10.57], [8.76, 0.95, 3.98], [4.49, 5.98, 9.01], [9.87, 3.82, 3.94], [4.5, 4.0, 2.15], [7.25, 9.64, 4.69], [10.65, 8.58, 8.65], [1.07, 3.72, 10.51], [0.83, 8.18, 1.35], [1.37, 7.78, 6.43], [3.76, 2.21, 9.32], [3.55, 6.55, 6.54], [10.53, 0.14, 7.64]], "Si": [[2.92, 7.96, 6.94], [0.69, 6.75, 0.59]], "Ta": [[4.91, 5.43, 7.33], [6.26, 3.31, 1.44], [1.57, 10.15, 0.73], [8.43, 2.77, 4.55], [4.61, 6.0, 2.64], [9.17, 10.26, 5.23], [3.7, 7.33, 10.25], [6.66, 6.79, 0.51], [7.68, 8.55, 3.04], [0.62, 1.57, 6.77], [8.09, 6.11, 5.88], [3.47, 1.99, 2.6], [2.84, 4.21, 4.81], [9.87, 10.37, 9.25], [0.96, 3.68, 1.41], [9.36, 5.61, 9.32], [6.17, 0.06, 5.87], [10.65, 7.39, 7.26]]}}, "density": {"method": "The volume that VASP's r²SCAN+rVV10 gave after the learned potential's quench.", "known_error": "It was 4% from the measured density (root mean square) in 45 oxide glasses and dense films.", "g_per_cm3": 6.51}, "thermal_conductivity": {"method": "Calculated by the harmonic theory of Allen and Feldman, in r²SCAN+rVV10 without spin, by our plane-wave PAW DFT code. That relaxed the cell's atoms again at its volume, to 0.003 eV/Å, and found its force constants by perturbation theory, at 500 eV and Γ. They were interpolated to 4×4×4 wavevectors, with the long-ranged forces of the Born charges. A mode's diffusivity sums its couplings to the others by the heat flux, and we gave that sum's delta function a Gaussian's standard deviation of 1.2 meV, which is four spacings of the lower half of the modes. The modes have Bose–Einstein statistics, and the structure is frozen at every temperature. Anharmonicity, the long free paths of sound waves, any electrons' heat and a film's interfaces are left out.", "known_error": "It usually reads low, and it failed its check on films. For about 55 bulk oxide glasses at room temperature, it gave a median 0.8 of the measured value, and 0.65 to 1.1 for eight in ten. About a quarter of those were measured as diffusivities, which we multiplied by our own heat capacities. For 19 oxide and nitride films the median was 0.8 too, but that range was 0.5 to 1.6, and it predicted the changes between one laboratory's films no better than assuming none. In–Zn and In–Ga–Zn oxides read 0.45 to 0.75, and no oxide of Hf or Zr could be checked. Other temperatures are nearly unchecked, and the cold values can be much lower still, as Si₃N₄'s was at 100 K.", "at_300_k_w_per_m_k": 0.701, "along_x_y_and_z_at_300_k_w_per_m_k": [0.702, 0.686, 0.714], "by_temperature_w_per_m_k": {"100 K": 0.344, "150 K": 0.475, "200 K": 0.573, "250 K": 0.646, "300 K": 0.701, "400 K": 0.772, "500 K": 0.814, "600 K": 0.84}}, "dielectric_response": {"method": "Perturbation theory in r²SCAN+rVV10 by our DFT code, on a shifted 2×2×2 mesh, with the ions' part from the harmonic modes at Γ. One soft mode can dominate that part in a cell.", "known_error": "These weren't themselves checked against measurements. In 356 oxide cells both constants were a median 2% above those of a method in VASP, whose static constant erred by about 25% against measured oxides. That one was 1.6 to 1.8 times too high for five of nine films with much La or Zr, and only 0.4 to 0.6 of the four highest measured constants, those of Nb₂O₅, SrTa₂O₆, LaLuO₃ and a bismuth borate.", "electronic_dielectric_constant": 3.87, "static_dielectric_constant": 16.1, "mean_born_charges_e": {"Al": 3.1, "La": 4.35, "O": -2.31, "Si": 3.83, "Ta": 5.82}}, "run_times": ["r²SCAN+rVV10 relaxation, perturbation theory with a field and Allen–Feldman sums in our DFT code (99 atoms): 599 s on 16 vCPUs (AMD EPYC)."]}